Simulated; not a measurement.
{"formula": "Ta6Zn7", "space_group": "R-3m", "property": "pair of antisites", "of": {"defect": "Ta and Zn on each other's sites", "charge": 0}, "method": {"name": "r²SCAN supercell, relaxed in a fixed cell", "program": "dft", "known_error": "It wasn't checked against measurement; in our tests larger cells changed it by up to 0.52 eV, and may change it by more where the two atoms aren't neighbours or leave their sites."}, "notes": ["Two nearby atoms of unlike elements, from among Ta and Zn, were exchanged in a supercell of 52 atoms that repeats every 10.0 Å, and all atoms were relaxed in the fixed cell.", "An element's sites are numbered in the order in which the structure lists them.", "The values leave out spin–orbit coupling."], "values": {"energy_to_exchange_two_nearby_atoms_eV": 1.54}, "structure": {"cell": {"a": 5.016, "c": 27.309}, "sites": [["Ta", "6c", 0, 0, 0.1648], ["Ta", "6c", 0, 0, 0.3506], ["Ta", "6c", 0, 0, 0.4544], ["Zn", "3a", 0, 0, 0], ["Zn", "18h", 0.1641, 0.8359, 0.7419]], "relaxed_in": "r²SCAN", "starting_structure": "a calculated one from the Materials Project"}, "ground_state": {"method": "r²SCAN", "program": "dft", "energy_above_hull_meV_per_atom": 0, "magnetic_order": "none"}, "notes_on_the_results": {"notes": ["The cheapest pair is Ta1–Zn1 (4.50 Å), whose exchange takes 1.54 eV.", "The mean distance to the atoms that were nearest to each site goes from 3.00 to 2.99 Å with Zn on Ta1's site (9 Ta and 6 Zn, which end at 2.87 to 3.17 Å) and from 2.53 to 2.62 Å with Ta on Zn1's site (6 Zn).", "A learned potential (PET-OMat) gave DFT its first guesses, and found no other low minimum by pushing the atoms around this pair, leaving aside any in which it goes back. Also relaxed: Ta3–Zn1 (4.40 Å), 0.18 eV higher; Ta2–Zn1 (2.93 Å), 0.42 eV higher; Ta1–Zn2 (2.86 Å), 0.50 eV higher; Ta1–Zn2 (2.92 Å), 0.68 eV higher; Ta3–Zn2 (2.80 Å), 0.69 eV higher; Ta2–Zn2 (2.97 Å), 0.89 eV higher; Ta2–Zn2 (2.90 Å), 1.05 eV higher. Part of that comparison is only on the relaxation's coarser k-points."]}, "run_times": {"this_property": ["The learned potential PET-OMat, relaxations of a supercell with an antisite pair (52 atoms, 8 defect positions): 30 s on 16 vCPUs (AMD EPYC).", "r²SCAN relaxation in a fixed cell, 9 runs (52 atoms, 25 k-points): from 24 s (5 steps) to 84 s (6 steps) on 16 vCPUs (AMD EPYC), summing to 6.4 min.", "r²SCAN single point, 19 runs: from 13 s (13 atoms, 864 k-points) to 2.5 min (52 atoms, 6×6×6 k-mesh) on 16 vCPUs, summing to 24 min.", "r²SCAN single point (13 atoms, 100 k-points): 7 s on 4 vCPUs (AMD EPYC).", "Together these used 8.3 vCPU-hours.", "Its runs, timed or not, include those on the perfect crystal."]}}